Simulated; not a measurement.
{"formula": "TiMoAs4", "space_group": "Cm", "property": "Bader charges", "method": {"name": "r²SCAN, with Bader's analysis of the density", "program": "our DFT code", "known_error": "In our tests on over 100 crystals, our DFT code's and VASP's mean charges of an element differed by 0.01 e in the median, and by about 0.3 e at most, in perchlorates, where our DFT code's match a calculation with all the electrons."}, "notes": ["Sites are numbered by element in the order of the structure's list, and are given only where an element's atoms differ by 0.05 e or more.", "A Bader charge is not an oxidation state: in a salt it's usually smaller, and in an alloy it also counts how the atoms share the space.", "Our own script averages the atoms' charges, and gives any maximum of the density on a bond between two like atoms of a non-metal or metalloid to those atoms.", "Electrons between the atoms, as in an electride, count as an atom's unless the density has a maximum there."], "caution": "The crystal's structure or ground state is in some doubt; see the notes after the results.", "structure": {"cell": {"a": 9.226, "b": 3.344, "c": 7.707, "beta": 119.42}, "sites": [["Ti", "2a", 0, 0, 0], ["Mo", "2a", 0.3122, 0, 0.3929], ["As", "2a", 0.0104, 0, 0.6632], ["As", "2a", 0.2973, 0, 0.7232], ["As", "2a", 0.5604, 0, 0.3009], ["As", "2a", 0.7559, 0, 0.0983]], "relaxed_in": "r²SCAN", "starting_structure": "a calculated one from the Open Quantum Materials Database"}, "values": {"mean_charges_e": {"Ti": 1.44, "Mo": 0.79, "As": -0.56}, "charges_of_unlike_sites_e": {"As1": -0.37, "As2": -0.46, "As3": -0.63, "As4": -0.76}, "mean_basin_volumes_Å3": {"Ti": 9.9, "Mo": 14.3, "As": 19.9}}, "ground_state": {"method": "r²SCAN", "program": "our DFT code", "energy_above_hull_meV_per_atom": 0, "magnetic_order": "none"}, "notes_on_the_results": {"notes": ["The remaining notes are on the crystal's structure and ground state.", "The ground state's bands, in r²SCAN, touch or overlap only slightly, and that functional can close a real gap."]}, "run_times": {"this_property": ["Our DFT code, r²SCAN single point with Bader charges (6 atoms, 810 k-points): 45 s on 4 vCPUs (AMD EPYC)."]}}